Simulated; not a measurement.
{"subject": "Diffusion of one Mo adatom on one layer of pseudomorphic Ru on Ir(111)", "series": ["Adatoms on one layer of pseudomorphic Ru on Ir(111), in which the adatom changes", "Mo adatoms on Ir(111), with a pseudomorphic cap beneath them, in which the cap changes"], "substrate": "The cell has Ir₄₈Ru₁₆ and one adatom, in 10.84 × 10.84 Å at 60°, and is 22.1 Å high. It was cut from the fcc crystal (a = 3.834 Å in r²SCAN+rVV10), with close-packed rows along x, and its lowest 32 atoms are held. The added element's arrangement is a chosen model, begun on the sites that continue the metal's own stacking, and wasn't compared with others, such as mixed, clustered or misfitted ones. The clean slab was relaxed in each semilocal method, also from one random shake, which found nothing lower by over 0.02 eV. No other reconstruction was tried, whatever the real face does.", "method": {"r²SCAN+rVV10": "Plane-wave PAW in the DFT code, with a cutoff of 570 eV (the middle of a smooth one), 3 × 3 k-points centred on Γ, Gaussian smearing of 0.15 eV extrapolated to zero, and a dipole correction. Sites and saddles were run without spin, unless a test of each found a lower magnetic state. Each site and saddle is converged to 0.03 eV/Å on DFT's own forces, and each saddle's DFT curvature along its path is negative or nearly zero, unless a doubt says otherwise. Forces had an SCF tolerance of 1e-6 eV an atom, which is looser than the default. Each energy had the default, and the program's search for lower electronic states.", "PBEsol": "Converged in the same way at its own lattice constant (-0.1%), with a cutoff of 420 eV. Its points began at r²SCAN+rVV10's, and it had no search of its own for other sites or paths.", "RPBE": "Converged in the same way at its own lattice constant (+1.4%), with a cutoff of 420 eV. Its points began at r²SCAN+rVV10's, and it had no search of its own for other sites or paths.", "search": "The learned potential PET-MAD-S v1.6.0 and then PET-OMAD-S v1.0.0, corrected to this case's 13 r²SCAN+rVV10 points, proposed the structures. From 6 unlike places it found 2 sites and traced 2 paths between sites, and 1 exchange with one surface atom, of which DFT followed the lowest if it came within about 0.6 eV of the hops. Every energy here is DFT's, but which sites a saddle joins, and the stability of each point in other directions, rest on that corrected potential. An exchange that DFT didn't follow can still end far below the adatom's lowest site.", "left_out": "The energies have no zero-point or thermal part, and no spin–orbit coupling. The cell is neutral, and the surface has no defects but those named."}, "known_errors": ["No measurement on a strained, capped, alloyed or partly covered metal was compared. Against 87 measured barriers on flat faces, mostly of metals, r²SCAN+rVV10's median error is 26% (0.08 eV), more often too high than too low, which misses our mark of 20%. Between cases that share an adatom or a substrate and differ by over 0.1 eV, it has the right order in 169 of 186 pairs, with a mean error of 47% of the mean difference. The measurements have errors too, and those of different laboratories sometimes differ severalfold. On the 67 that all three have, the median errors are 25% in r²SCAN+rVV10, 26% in PBEsol and 19% in RPBE.", "Against 26 measured adsorption energies of metal atoms, nearly all on metals, r²SCAN+rVV10's median error is 26% (0.53 eV; always guessing the measured median gives 15%), and it binds too strongly in 21. That misses our mark of 10%.", "A harder search from other starts, begun on another potential, was made for 24 random cases of this sort. It changed none of 31 barriers by over 0.03 eV, and 2 more had a value in only one of the searches. Rearranged structures are only met by chance, and it met one over 0.1 eV below the usual search's lowest in 1 of those cases. In one its lowest site was 1.6 eV (20%) higher.", "In 15 random cases on flat metals, two more layers with a finer k-mesh and more vacuum changed barriers by a mean of 0.01 eV (2% of their mean size) and at most 0.03 eV, and adsorption energies by a mean of 0.04 eV (1% or less of their mean size) and at most 0.14 eV. In 1 case the larger cell gave no barrier. In one more the two cells' lowest sites were unlike structures, 2.8 eV apart.", "In 11 random cases on flat metals, a wider cell changed barriers by a mean of 0.01 eV (3% of their mean size) and at most 0.07 eV, and adsorption energies by a mean of 0.04 eV (1% of their mean size) and at most 0.11 eV. In one more the two cells' lowest sites were unlike structures, 1.1 eV apart."], "meanings": "An adsorption energy is from the clean slab and the free atom, and is negative where the atom binds. A barrier for hopping is the highest saddle on the lowest route that was found from the adatom's lowest site to a copy of it, less that site's energy. A structure counts as rearranged, and not as a site, if an atom of the slab has left its place, or if the adatom lies over 2 Å below where it would touch the slab from above (by covalent radii).", "doubts": ["Some of these results are doubtful; see the notes after them."], "energies_eV": {"barrier for hopping, in the easiest direction": {"r²SCAN+rVV10": 0.588, "PBEsol": 0.586, "RPBE": 0.54}, "adsorption energy": {"r²SCAN+rVV10": -5.603, "PBEsol": -6.631, "RPBE": -5.283}}, "agreement_between_methods": ["The barrier for hopping spans 0.048 eV among these 3 methods, or 8% of their mean size.", "The adsorption energy spans 1.348 eV among these 3 methods, or 23% of their mean size.", "They agree on the sign of each energy that more than one of them gives."], "rates_per_second": {"about": "At 25, 100, 250 and 400 °C, for crossing one copy of that saddle from the site that its barrier counts from, by transition-state theory with no tunnelling or recrossing. Every method takes r²SCAN+rVV10's prefactors, which treat the adatom alone, on a held slab, as a quantum harmonic oscillator. The prefactors haven't been checked against measurements, and an error of 0.1 eV in a barrier changes a rate 49-fold at 25 °C and 5.6-fold at 400 °C.", "hopping, in the easiest direction": {"prefactor": "2.8e12, 2.8e12, 2.8e12, 2.8e12 (from vibrations of 3.5, 3.5 and 7.7 THz at the site, and 4.4 and 7.5 THz across the saddle)", "r²SCAN+rVV10": "3.3e2, 3.2e4, 6.1e6, 1.1e8", "PBEsol": "3.5e2, 3.5e4, 6.4e6, 1.2e8", "RPBE": "2.1e3, 1.4e5, 1.8e7, 2.6e8", "fastest_over_slowest": "6.5, 4.4, 2.9, 2.3"}}, "routes_in_r²SCAN+rVV10": {"barrier for hopping, in the easiest direction": "Routes of this height span the whole plane. On the corrected potential one of them has 2 moves, of 1.6 and 1.6 Å, and advances by (2.7, 0.0) Å."}, "sites_and_saddles_in_r²SCAN+rVV10": {"lowest site": {"place": "an hcp hollow (above an atom of the second layer)", "nearest_neighbours_A": "3 Ru at 2.33", "height_over_the_clean_slab's_outermost_atom_A": 1.68, "most_displaced_atom_of_the_slab": "Ru, by 0.13 Å", "adatom's_Bader_charge_e": 0.53, "adatom's_Hirshfeld_moment_muB": 0.0, "change_in_the_work_function_eV": -0.72, "atoms_around_the_adatom_A": "Mo 0.00 0.00 0.00; Ru 0.00 -1.68 -1.61; Ru -1.46 0.84 -1.61; Ru 1.46 0.84 -1.61; Ru 0.00 3.15 -1.67; Ru 2.73 -1.57 -1.67; Ru -2.73 -1.57 -1.67; Ir 0.00 0.00 -3.81"}, "saddle of the hop": {"energy_over_the_lowest_site_eV": 0.588, "place": "0.2 Å from a bridge", "nearest_neighbours_A": "2 Ru at 2.25, 1 Ru at 2.66", "height_over_the_clean_slab's_outermost_atom_A": 1.71, "most_displaced_atom_of_the_slab": "Ru, by 0.18 Å", "adatom's_Bader_charge_e": 0.52, "adatom's_Hirshfeld_moment_muB": 0.0, "change_in_the_work_function_eV": -0.72, "adatom's_rough_share_of_the_motion_along_the_path": 0.89, "atoms_around_the_adatom_A": "Mo 0.00 0.00 0.00; Ru 0.94 -1.21 -1.65; Ru -0.58 1.42 -1.65; Ru -1.84 -1.06 -1.60; Ru 2.26 1.30 -1.66; Ru -0.48 -3.43 -1.69; Ru -3.22 1.30 -1.69; Ir 0.88 0.51 -3.82; Ru 3.61 -1.07 -1.71; Ru 0.87 3.66 -1.71"}, "other site 1": {"energy_over_the_lowest_site_eV": 0.463, "place": "an fcc hollow (above no atom of the second layer)", "nearest_neighbours_A": "3 Ru at 2.32", "height_over_the_clean_slab's_outermost_atom_A": 1.72, "most_displaced_atom_of_the_slab": "Ru, by 0.15 Å", "adatom's_Bader_charge_e": 0.55, "adatom's_Hirshfeld_moment_muB": 0.0, "change_in_the_work_function_eV": -0.69, "atoms_around_the_adatom_A": "Mo 0.00 0.00 0.00; Ru 1.44 -0.84 -1.61; Ru 0.00 1.67 -1.61; Ru -1.45 -0.84 -1.61; Ru 2.73 1.58 -1.71; Ru 0.00 -3.16 -1.71; Ru -2.74 1.58 -1.71; Ir 0.00 -1.56 -3.84; Ir -1.35 0.78 -3.84; Ir 1.35 0.78 -3.84"}}, "clean_surface": {"work_function_eV": {"r²SCAN+rVV10": 5.29, "PBEsol": 5.3, "RPBE": 4.98}, "top_layer's_d_band_centre_from_the_Fermi_level_eV": {"r²SCAN+rVV10": {"Ru": -1.53}}}, "free_atom": {"moment_muB": {"r²SCAN+rVV10": 6.0, "PBEsol": 6.0, "RPBE": 6.0}}, "notes_on_the_results": {"doubts": ["For the lowest site, saddle of the hop and other site 1, the program warned in r²SCAN+rVV10 that it couldn't rule out a lower magnetic state."]}, "run_times": ["r²SCAN+rVV10 relaxation of a bulk metal in the DFT code (1 atoms): 12 s on 8 vCPUs (AMD EPYC).", "r²SCAN+rVV10 relaxation of a clean slab (64 atoms): 967 s on 16 vCPUs (AMD EPYC).", "search for sites and paths on the learned potential PET-MAD-S v1.6.0 (65 atoms): 181 s on 8 vCPUs (AMD EPYC).", "r²SCAN+rVV10 single points that steer the search in the DFT code, 2 runs (65 atoms): 444 to 700 s each on 16 vCPUs (AMD EPYC 9755, Intel Xeon).", "search for sites and paths on the learned potential PET-OMAD-S v1.0.0, corrected to the DFT points so far, 2 runs (65 atoms): 104 to 106 s each on 8 vCPUs (AMD EPYC).", "r²SCAN+rVV10 points that settle a minimum, and its search for lower states, in the DFT code, 2 runs (65 atoms): 3,266 to 3,480 s each on 16 vCPUs (AMD EPYC 9755).", "r²SCAN+rVV10 points that settle a saddle, and its search for lower states, in the DFT code (65 atoms): 2,087 s on 16 vCPUs (AMD EPYC).", "r²SCAN+rVV10 single point of a clean slab, with the search for lower states, in the DFT code (64 atoms): 1,285 s on 16 vCPUs (AMD EPYC).", "r²SCAN+rVV10 states of a free atom in the DFT code (1 atoms): 34 s on 8 vCPUs (AMD EPYC).", "r²SCAN+rVV10 single points for the adatom's vibrations in the DFT code, 2 runs (65 atoms): 421 to 452 s each on 16 vCPUs (Intel Xeon).", "PBEsol relaxation of a bulk metal in the DFT code (1 atoms): 8 s on 8 vCPUs (AMD EPYC).", "PBEsol relaxation of a clean slab, 2 runs (64 atoms): 16 to 181 s each on 16 vCPUs (AMD EPYC).", "PBEsol single point of a clean slab, with the search for lower states, in the DFT code (64 atoms): 366 s on 16 vCPUs (AMD EPYC).", "PBEsol states of a free atom in the DFT code (1 atoms): 10 s on 8 vCPUs (AMD EPYC).", "PBEsol points that settle a minimum, and its search for lower states, in the DFT code (65 atoms): 490 s on 16 vCPUs (Intel Xeon).", "PBEsol points that settle a saddle, and its search for lower states, in the DFT code (65 atoms): 264 s on 16 vCPUs (AMD EPYC).", "RPBE relaxation of a bulk metal in the DFT code (1 atoms): 9 s on 8 vCPUs (AMD EPYC).", "RPBE relaxation of a clean slab, 2 runs (64 atoms): 21 to 223 s each on 16 vCPUs (AMD EPYC).", "RPBE single point of a clean slab, with the search for lower states, in the DFT code (64 atoms): 297 s on 16 vCPUs (AMD EPYC).", "RPBE states of a free atom in the DFT code (1 atoms): 9 s on 8 vCPUs (AMD EPYC).", "RPBE points that settle a minimum, and its search for lower states, in the DFT code (65 atoms): 354 s on 16 vCPUs (Intel Xeon 6975P-C).", "RPBE points that settle a saddle, and its search for lower states, in the DFT code (65 atoms): 291 s on 16 vCPUs (AMD EPYC)."]}